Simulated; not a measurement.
{"formula": "Fe2(SeO4)3", "space_group": "R-3", "property": "lattice thermal conductivity", "of": {"temperature_K": 600}, "method": {"name": "the phonons' Boltzmann equation with three-phonon, four-phonon and isotope scattering but none by spins, and wave-like tunnelling between branches, on forces from r²SCAN+U", "program": "The DFT code, phono3py 4.13 and FourPhonon 1.3, with our own scripts for the force constants", "known_error": "In our tests near 300 K, some in PBEsol, crystals that were too anharmonic for this method or had imaginary modes came out at 0.3 to 4 times the measured value."}, "notes": ["The crystal is taken as perfectly ordered, and any mixing of its elements on one kind of site, as in a solid solution, would usually lower the conductivity, and greatly if their masses differ widely.", "The forces are those of the ferrimagnetic state that was calculated, at 0 K. Heat that the spins carry is left out, and so is their scattering of phonons. That scattering would lower the lattice's part, above all where the spins are disordered. In our test at 300 K, MnF₂, MnO and MnTe, and NiO and Fe₂O₃ with a U, came out at 0.7 to 1.4 times their measured conductivities, but Cr₂O₃ at 3.4 times.", "An element's sites are numbered in the order in which the structure lists them.", "Wavevectors q are in the reciprocal axes of the conventional cell.", "The remaining notes are on the crystal's structure and ground state.", "In our tests on oxides, the gap in r²SCAN with a U missed measured ones by 0.5 eV on average, and was about as often too wide as too narrow.", "r²SCAN+U can choose the wrong magnetic order, or give one to a crystal that really has none."], "caution": "Some of these results are doubtful; see the notes after them.", "structure": {"cell": {"a": 8.526, "c": 23.195}, "sites": [["Fe", "6c", 0, 0, 0.1434], ["Fe", "6c", 0, 0, 0.35], ["Se", "18f", 0.0033, 0.2891, 0.7488], ["O", "18f", 0.0138, 0.8092, 0.1888], ["O", "18f", 0.0421, 0.2004, 0.0884], ["O", "18f", 0.0941, 0.2244, 0.3977], ["O", "18f", 0.0976, 0.2209, 0.7003]], "relaxed_in": "r²SCAN+U (U = 2.5 eV on Fe)", "starting_structure": "a guess, made by putting other elements into another crystal's structure, and relaxing or resizing it with learned potentials"}, "values": {"conductivity_W_per_m_K": null}, "ground_state": {"method": "r²SCAN+U", "program": "dft", "energy_above_hull_meV_per_atom": 0, "magnetic_order": "ferrimagnetic"}, "notes_on_the_results": {"notes": ["The conductivity isn't settled, since at 600 K the calculated widths of its phonons are on average 10.2% of their frequencies, and we trust this perturbation theory only up to 8%. Without four-phonon scattering, whose calculated rates are unsure once they are so high, the mean width would be 5.5%. The fitted force constants give no imaginary phonon.", "The solution itself came to 1.03 W/(m K), as a mean over directions. That and the figures below may be far off, and count as no values. In our tests, crystals that were too anharmonic mostly came out at 0.4 to 0.9 times their measured conductivities, but CuI at 4 times. The force constants were fitted to the forces in 48 randomly displaced supercells, with Born charges found by perturbation theory with PBEsol+U, on the crystal as relaxed in that, with a U of 3.5 eV on Fe.", "The conductivity is the same in every direction, to within 0.1%.", "The heat capacity is 2.61 MJ/(m³ K). In displacements as large as classical thermal motion's, the cubic forces are 23% of the harmonic ones. The strongest bonds set that figure, which says little of a loosely held atom. Over all the modes, most of which carry little heat, the phonons' widths are on average 10.2% of their frequencies, and would be 5.5% without four-phonon scattering. Four-phonon collisions make 44% of the scattering of those that carry the heat.", "Half of the heat is carried by phonons below 46 cm⁻¹, and nine tenths below 229, in a spectrum that reaches 979 and whose widest gap runs from 487 to 826. Half is carried by free paths of over 2.5 nm, in modes that hold 0.44% of the heat capacity. Half is carried by phonons that are faster than 2.3 km/s, and half by those that live longer than 1.1 ps. These medians follow whichever modes still carry the heat, so more scattering can raise them.", "By frequency, in steps of 50 cm⁻¹ from zero, the shares of the heat are 55, 12, 13, 8, 4, 3 and 1%, with 4% above 350. By branch, counted from the lowest at each wavevector, the first 6 carry 18, 17, 22, 2, 1 and 1%, and the other 96 together 38%.", "These are the 8 modes with the largest shares of the heat on this mesh of 225 wavevectors, each with its number of equivalent wavevectors, its frequency, speed and lifetime, and their joint share: branch 3 at q = (1/5, 0, 0), ×6, 42 cm⁻¹, 4.3 km/s, 3.0 ps, 8.8%; branch 3 at q = (0, 0, 1/3), ×2, 22 cm⁻¹, 4.4 km/s, 13 ps, 6.2%; branch 2 at q = (1/5, 0, 0), ×6, 28 cm⁻¹, 3.0 km/s, 4.1 ps, 5.8%; branch 1 at q = (1/5, 0, 0), ×6, 25 cm⁻¹, 2.8 km/s, 3.8 ps, 4.5%; branch 1 at q = (0, 1/5, 1/3), ×6, 25 cm⁻¹, 2.5 km/s, 5.0 ps, 4.0%; branch 2 at q = (1/5, 0, 1/3), ×6, 31 cm⁻¹, 3.0 km/s, 3.0 ps, 3.6%; branch 1 at q = (1/5, 0, 1/3), ×6, 27 cm⁻¹, 2.5 km/s, 3.8 ps, 3.1%; branch 3 at q = (0, 1/5, 1/3), ×6, 48 cm⁻¹, 3.8 km/s, 1.6 ps, 2.8%. The modes nearest Γ also stand for the longer waves that the mesh misses, so their shares, and those of the lowest frequencies, depend on the mesh. The four-phonon rates are sampled at random, so the lifetime and share of a mode that is scattered mostly that way can be far off.", "It would be 33% higher without four-phonon scattering, the same with one isotope of each element, and the same by relaxation times. Tunnelling between modes gives 70% of it, or 0.73 W/(m K), which is left out of the shares of the heat above. Our own correction for the longest sound waves, which phono3py's mesh samples poorly, gives 4% of the conductivity. In grains of 100 nm, whose walls scatter every phonon, it is 1.01 W/(m K), or 98% as much. That includes 0.73 W/(m K) of tunnelling, which was calculated again with the walls' scattering added to the modes' widths. Of the heat in those grains, tunnelling aside, half is carried below 48 cm⁻¹ and nine tenths below 237, and the lowest three branches carry 54%. Tunnelling isn't calculated again for the mean values without four-phonon scattering and with one isotope of each element, but is held at 0.73 W/(m K).", "By the fitted force constants, the lowest optical mode at Γ is 68 cm⁻¹, with 69% of its kinetic energy on O (25% on O4 and 20% on O1) and 30% on Se; and the lowest mode of the waves that double the cell, at q = (0, 0, 3/2), is 39 cm⁻¹, with 68% of its kinetic energy on O (43% on O1 and 13% on O2) and 22% on Se. Under 40 cm⁻¹ the fit can be off by tens of cm⁻¹, and can hide a weak instability. A mode can be low because its atoms are heavy, so these shares needn't show which atom is held most loosely.", "At 600 K its phonons are strongly damped. Heat then also shifts their frequencies, which is left out, and can change the value by a third or more.", "A separate calculation of its harmonic spectrum, by frozen waves, found no imaginary mode at its own wavevectors.", "The remaining notes are on the crystal's structure and ground state.", "Its opposed Fe moments are equal, as in an antiferromagnet, and it counts as ferrimagnetic only because no symmetry relates their sites."]}, "run_times": {"this_property": ["Drawing of randomly displaced supercells: 3 s on 4 vCPUs (AMD EPYC).", "r²SCAN+U single point, 52 runs (spin-polarised): from 13 s (102 atoms, 2 k-points) to 2.6 min (170 atoms, 4 k-points) on 16 vCPUs, summing to 52 min.", "PBEsol+U single point (34 atoms, 25 k-points, spin-polarised): 33 s on 4 vCPUs (Intel Xeon).", "PBEsol+U single point (34 atoms, 98 k-points, spin-polarised): 34 s on 16 vCPUs (Intel Xeon).", "PBEsol+U relaxation (34 atoms, 25 k-points, spin-polarised, 6 steps): 11 s on 16 vCPUs (AMD EPYC).", "PBEsol+U single point with band energies, 3 runs (34 atoms, 98 k-points, spin-polarised): from 35 s (bands at 46 k-points) to 81 s (bands at 52 k-points) on 16 vCPUs, summing to 2.8 min.", "PBEsol+U DFPT permittivity and Born charges with their ground state (34 atoms, 50 k-points, further k-points of its own for the field's response, spin-polarised): 70 s on 16 vCPUs (AMD EPYC).", "phono3py and FourPhonon, phonon Boltzmann transport with three-phonon scattering and randomly sampled four-phonon processes, after a fit of force constants to given forces (34 atoms, 225 three-phonon q-points): 9.1 min on 16 vCPUs (AMD EPYC).", "Together these used 18 vCPU-hours."]}}